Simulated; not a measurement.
{"formula": "Pd3Pt3Al2", "space_group": "Pmmm", "property": "orbital make-up of the electronic states", "method": {"name": "r²SCAN, with Löwdin's projections of the states", "program": "our DFT code", "known_error": "In our tests on 61 crystals, our DFT code and VASP agreed within 0.05 eV on a centre and 1 point on a share nine times in ten, but another choice of orbitals often changes a share by 10 to 60% of itself, and typically moves a centre by 0.1 eV, or by 0.3 for an early metal's d and 0.7 for a metal's p."}, "notes": ["Our DFT code projects the states on free atoms' orbitals, made orthogonal by Löwdin's method, and our own script averages over energy, so counts and shares are approximate.", "A shell's centre is the mean energy of the middle 80% of its filled states, over all its element's atoms, and its marks are the means around their 10% and 90% points. Its count includes its share of the bonds, so a formally empty shell has one too.", "Energies are from the Fermi level, and states are counted down to −12 eV, or −17 for Al 3p. A shell may have gaps between its marks, so its centre is a mean and needn't be a level. Weight in a distant band can pull a mark far out, and the centre too.", "Densities of states are of both spins, and are converged to about 5%, except beside narrow peaks and in dips. Those at the Fermi level are averaged over about 0.1 eV, so beside a steep edge they take in its tail.", "The rest of the states lies in shells that aren't named, such as most elements' outer s, or in no orbital, as between the atoms. Most metals' empty p shells aren't projected on, so their neighbours' counts and shares take in part of that weight.", "These states are calculated without spin–orbit coupling, which would split Pt 5d."], "structure": {"cell": {"a": 3.884, "b": 3.91, "c": 7.692}, "sites": [["Pd", "1a", 0, 0, 0], ["Pd", "2s", 0.5, 0, 0.249], ["Pt", "1c", 0, 0, 0.5], ["Pt", "1f", 0.5, 0.5, 0], ["Pt", "1h", 0.5, 0.5, 0.5], ["Al", "2r", 0, 0.5, 0.2508]], "relaxed_in": "r²SCAN", "starting_structure": "a calculated one from the Alexandria database"}, "values": {"filled_shells": {"Pd 4d": {"electrons_per_atom": 9.3, "centre_eV": -3.07, "lower_mark_eV": -5.4, "upper_mark_eV": -1.0}, "Pt 5d": {"electrons_per_atom": 9.0, "centre_eV": -3.3, "lower_mark_eV": -5.6, "upper_mark_eV": -0.9}, "Al 3p": {"electrons_per_atom": 2.0, "centre_eV": -4.46, "lower_mark_eV": -7.1, "upper_mark_eV": -1.5}}, "states_at_the_fermi_level_per_eV_per_atom": 0.81, "mean_states_per_eV_per_atom_in_ranges_from_the_fermi_level": {"−1.5 to 0 eV": 0.97, "−0.3 to 0 eV": 0.91, "0 to 0.3 eV": 0.58, "0 to 1.5 eV": 0.24}, "shares_at_the_fermi_level_percent": {"Pd 4d": 41, "Pt 5d": 40, "Al 3p": 4, "the rest": 15}, "states_at_the_fermi_level_per_eV_per_atom_of_its_element": {"Pd 4d": 0.88, "Pt 5d": 0.88, "Al 3p": 0.11}}, "ground_state": {"method": "r²SCAN", "program": "our DFT code", "energy_above_hull_meV_per_atom": 38, "magnetic_order": "none"}, "notes_on_the_results": {"notes": ["Within 1.5 eV of the Fermi level the density of states, per eV and atom and averaged over about 0.1 eV, is highest (1.64) at the lower end of that range. Within 1.5 eV of the Fermi level it is lowest (0.076) at +0.85 eV."]}, "run_times": {"this_property": ["Our DFT code, r²SCAN single point with density of states (8 atoms, 405 k-points, 2,601-point k-mesh for the density of states): 22 s on 16 vCPUs (AMD EPYC)."]}}